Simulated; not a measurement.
{"formula": "LaCoN3", "space_group": "P-1", "property": "orbital make-up of the electronic states", "method": {"name": "r²SCAN, with Löwdin's projections of the states", "program": "our DFT code", "known_error": "In our tests on 61 crystals, our DFT code and VASP agreed within 0.05 eV on a centre and 1 point on a share nine times in ten, but another choice of orbitals often changes a share by 10 to 60% of itself, and typically moves a centre by 0.1 eV, or by 0.3 for an early metal's d and 0.7 for a metal's p."}, "notes": ["Our DFT code projects the states on free atoms' orbitals, made orthogonal by Löwdin's method, and our own script averages over energy, so counts and shares are approximate.", "A shell's centre is the mean energy of the middle 80% of its filled states, over all its element's atoms, and its marks are the means around their 10% and 90% points. Its count includes its share of the bonds, so a formally empty shell has one too.", "What a shell has below the lowest energy that is counted, as in the 2s bands of N, O and F, is left out, so its count can be short.", "Energies are from the valence-band top, and states are counted down to −12 eV. A shell may have gaps between its marks, so its centre is a mean and needn't be a level. Weight in a distant band can pull a mark far out, and the centre too.", "The shares of the highest filled and the lowest empty state are means over any states that are degenerate with them. Those within 0.3 eV can differ, since a flatter band nearby can outweigh that state.", "The rest of the states lies in shells that aren't named, such as most elements' outer s, or in no orbital, as between the atoms. Most metals' empty p shells aren't projected on, so their neighbours' counts and shares take in part of that weight.", "The d shell of La is wide enough to take in part of the neighbours' states, so its weight in the filled states can be too high.", "The f shell of La is empty in the free atom, so its count is mixed in from other states, and its weight in the filled states depends much on the projection.", "r²SCAN puts the empty f levels of La too low, so their share of the lowest empty states can be too high.", "The remaining notes are on the crystal's structure and ground state.", "r²SCAN puts the magnetic metals Cr, Fe and Co too low in energy beside many of their compounds, so this crystal's energy above the hull may be too high."], "caution": "The crystal's structure or ground state is in some doubt; see the notes after the results.", "values": {"filled_shells": {"La 5d": {"electrons_per_atom": 1.5, "centre_eV": -3.48, "lower_mark_eV": -7.8, "upper_mark_eV": -0.7}, "La 4f": {"electrons_per_atom": 0.2, "centre_eV": -2.14, "lower_mark_eV": -5.7, "upper_mark_eV": -0.2}, "Co 3d": {"electrons_per_atom": 7.5, "centre_eV": -2.03, "lower_mark_eV": -4.8, "upper_mark_eV": -0.4}, "N 2p": {"electrons_per_atom": 3.4, "centre_eV": -5.45, "lower_mark_eV": -8.1, "upper_mark_eV": -1.4}}, "shares_within_0.3_eV_of_the_valence_band_top_percent": {"Co 3d": 60, "N 2p": 25, "La 5d": 9, "La 4f": 4, "the rest": 2}, "shares_within_0.3_eV_of_the_conduction_band_bottom_percent": {"Co 3d": 40, "N 2p": 32, "La 5d": 21, "La 4f": 4, "the rest": 4}, "shares_of_the_highest_filled_state_percent": {"Co 3d": 54, "N 2p": 32, "La 5d": 6, "La 4f": 6, "the rest": 2}, "shares_of_the_lowest_empty_state_percent": {"Co 3d": 37, "N 2p": 31, "La 5d": 28, "La 4f": 2, "the rest": 3}}, "structure": {"cell": {"a": 4.356, "b": 5.389, "c": 6.375, "alpha": 73.1, "beta": 75.31, "gamma": 76.19}, "sites": [["La", "2i", 0.2322, 0.3191, 0.2375], ["Co", "2i", 0.1637, 0.1007, 0.8487], ["N", "2i", 0.1659, 0.7422, 0.9506], ["N", "2i", 0.2565, 0.7438, 0.4241], ["N", "2i", 0.4812, 0.2127, 0.6702]], "relaxed_in": "r²SCAN", "starting_structure": "a calculated one from the Alexandria database"}, "ground_state": {"method": "r²SCAN", "program": "our DFT code", "energy_above_hull_meV_per_atom": 38, "magnetic_order": "none"}, "notes_on_the_results": {"notes": ["The remaining notes are on the crystal's structure and ground state.", "The crystal's relaxation moved far from the starting structure.", "In r²SCAN, a gap as narrow as this crystal's is often half the real one, or less."]}, "run_times": {"this_property": ["Our DFT code, r²SCAN single point with density of states (10 atoms, 210 k-points, 1,540-point k-mesh for the density of states): 34 s on 16 vCPUs (AMD EPYC)."]}}